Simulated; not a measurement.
{"series": "Responses to fields and strains: HfO2 with n Ce on cation sites, in a cell of 32 formula units, stress-free", "what_changes": "the number n", "about": "These values are gathered from the members' own records, and the series may have further members that aren't given here. A pair of members is compared in the methods that have both. The methods disagree on it if two put it in opposite orders, each by more than any stated margin, and it's otherwise too close to tell if one is within that margin. Signs are counted likewise. A percentage is null where the mean size is within the margin. Agreement between methods doesn't show that they're right.", "quantities": [{"quantity": "the polar phase's mean static permittivity", "methods_and_checks": ["DFT, for one domain at 0 K, from structures that the learned potential PET-MAD proposed. Each functional has its own relaxations. Against measurements, the static permittivity of stress-free cells in r²SCAN+rVV10 had errors of −31 to +145% (8 values) in HfO2 and its alloys and −11 to +27% (6 values) in ZrO2 and its alloys."], "members": [{"member": "n = 0 (Hf32O64)", "r²SCAN+rVV10": 20.9, "r²SCAN": 21.6, "PBEsol": 22.3, "LDA": 21.1, "HSE06": 20.8}, {"member": "n = 1 (Hf31CeO64)", "r²SCAN+rVV10": 21.5, "r²SCAN": 22.2, "PBEsol": 22.9, "LDA": 21.7, "HSE06": 21.4}, {"member": "n = 2 (Hf30Ce2O64)", "r²SCAN+rVV10": 22.1, "r²SCAN": 22.9, "PBEsol": 23.6, "LDA": 22.4, "HSE06": 22.0}, {"member": "n = 3 (Hf29Ce3O64)", "r²SCAN+rVV10": 22.9, "r²SCAN": 23.6, "PBEsol": 24.4, "LDA": 23.2, "HSE06": 22.7}, {"member": "n = 4 (Hf28Ce4O64)", "r²SCAN+rVV10": 23.5, "r²SCAN": 24.3, "PBEsol": 25.0, "LDA": 23.8, "HSE06": 23.4}, {"member": "n = 6 (Hf26Ce6O64)", "r²SCAN+rVV10": 25.2, "r²SCAN": 26.0, "PBEsol": 26.8, "LDA": 25.5, "HSE06": 25.1}, {"member": "n = 8 (Hf24Ce8O64)", "r²SCAN+rVV10": 27.0, "r²SCAN": 27.6, "PBEsol": 28.6, "LDA": 27.4, "HSE06": 26.8}, {"member": "n = 12 (Hf20Ce12O64)", "note": "In every method the polar cell lies 35 to 39% of the way from the pure phase to the tetragonal phase, so its piezoelectric constants can be far from an undistorted one's. The polar phase's ions don't respond linearly to fields of ±1 MV/cm in r²SCAN+rVV10, so its linear values may hold only for much smaller ones.", "r²SCAN+rVV10": 37.2, "r²SCAN": 33.1, "HSE06": 32.1}], "agreement": {"margin": 0.3, "all methods": {"on_each_member's_sign": {"agree": 8, "disagree": 0}, "on_each_pair's_order": {"agree": 28, "disagree": 0}}, "r²SCAN against r²SCAN+rVV10": {"on_each_member's_sign": {"agree": 8, "disagree": 0}, "on_each_pair's_order": {"agree": 28, "disagree": 0}, "mean_difference": 0.125, "mean_absolute_difference_as_percent_of_the_mean_size": 4.6, "mean_absolute_difference_in_changes_between_members_as_percent_of_their_mean_size": 23.5}, "HSE06 against r²SCAN+rVV10": {"on_each_member's_sign": {"agree": 8, "disagree": 0}, "on_each_pair's_order": {"agree": 28, "disagree": 0}, "mean_difference": -0.75, "mean_absolute_difference_as_percent_of_the_mean_size": 3.0, "mean_absolute_difference_in_changes_between_members_as_percent_of_their_mean_size": 23.6}, "PBEsol against r²SCAN+rVV10": {"on_each_member's_sign": {"agree": 7, "disagree": 0}, "on_each_pair's_order": {"agree": 21, "disagree": 0}, "mean_difference": 1.5, "mean_absolute_difference_as_percent_of_the_mean_size": 6.4, "mean_absolute_difference_in_changes_between_members_as_percent_of_their_mean_size": 3.7}, "LDA against r²SCAN+rVV10": {"on_each_member's_sign": {"agree": 7, "disagree": 0}, "on_each_pair's_order": {"agree": 21, "disagree": 0}, "mean_difference": 0.286, "mean_absolute_difference_as_percent_of_the_mean_size": 1.2, "mean_absolute_difference_in_changes_between_members_as_percent_of_their_mean_size": 3.0}}}, {"quantity": "the polar phase's e33, in C/m²", "methods_and_checks": ["DFT, for one domain at 0 K, from structures that the learned potential PET-MAD proposed. Each functional has its own relaxations. Signs are for an axis along the polarisation, as counted from the fluorite structure. This quantity wasn't checked against measurements in HfO2 or ZrO2."], "members": [{"member": "n = 0 (Hf32O64)", "r²SCAN+rVV10": -1.4, "r²SCAN": -1.27, "PBEsol": -1.34, "LDA": -1.47, "HSE06": -1.3}, {"member": "n = 1 (Hf31CeO64)", "r²SCAN+rVV10": -1.46, "r²SCAN": -1.32, "PBEsol": -1.39, "LDA": -1.53, "HSE06": -1.34}, {"member": "n = 2 (Hf30Ce2O64)", "r²SCAN+rVV10": -1.49, "r²SCAN": -1.35, "PBEsol": -1.42, "LDA": -1.56, "HSE06": -1.36}, {"member": "n = 3 (Hf29Ce3O64)", "r²SCAN+rVV10": -1.55, "r²SCAN": -1.4, "PBEsol": -1.46, "LDA": -1.6, "HSE06": -1.41}, {"member": "n = 4 (Hf28Ce4O64)", "r²SCAN+rVV10": -1.57, "r²SCAN": -1.42, "PBEsol": -1.47, "LDA": -1.6, "HSE06": -1.43}, {"member": "n = 6 (Hf26Ce6O64)", "r²SCAN+rVV10": -1.54, "r²SCAN": -1.35, "PBEsol": -1.32, "LDA": -1.4, "HSE06": -1.32}, {"member": "n = 8 (Hf24Ce8O64)", "r²SCAN+rVV10": -1.46, "r²SCAN": -1.23, "PBEsol": -1.08, "LDA": -1.06, "HSE06": -1.16}, {"member": "n = 12 (Hf20Ce12O64)", "note": "In every method the polar cell lies 35 to 39% of the way from the pure phase to the tetragonal phase, so its piezoelectric constants can be far from an undistorted one's. The polar phase's ions don't respond linearly to fields of ±1 MV/cm in r²SCAN+rVV10, so its linear values may hold only for much smaller ones.", "r²SCAN+rVV10": 0.87, "r²SCAN": -0.09, "HSE06": 0.11}], "agreement": {"margin": 0.015, "all methods": {"on_each_member's_sign": {"agree": 7, "disagree": 1}, "on_each_pair's_order": {"agree": 21, "disagree": 4, "too_close_to_tell": 3}}, "r²SCAN against r²SCAN+rVV10": {"on_each_member's_sign": {"agree": 7, "disagree": 1}, "on_each_pair's_order": {"agree": 24, "disagree": 1, "too_close_to_tell": 3}, "mean_difference": 0.0212, "mean_absolute_difference_as_percent_of_the_mean_size": 18.4, "mean_absolute_difference_in_changes_between_members_as_percent_of_their_mean_size": 47.9}, "HSE06 against r²SCAN+rVV10": {"on_each_member's_sign": {"agree": 8, "disagree": 0}, "on_each_pair's_order": {"agree": 23, "disagree": 3, "too_close_to_tell": 2}, "mean_difference": 0.0487, "mean_absolute_difference_as_percent_of_the_mean_size": 16.8, "mean_absolute_difference_in_changes_between_members_as_percent_of_their_mean_size": 44.7}, "PBEsol against r²SCAN+rVV10": {"on_each_member's_sign": {"agree": 7, "disagree": 0}, "on_each_pair's_order": {"agree": 14, "disagree": 4, "too_close_to_tell": 3}, "mean_difference": 0.141, "mean_absolute_difference_as_percent_of_the_mean_size": 9.5, "mean_absolute_difference_in_changes_between_members_as_percent_of_their_mean_size": 167.5}, "LDA against r²SCAN+rVV10": {"on_each_member's_sign": {"agree": 7, "disagree": 0}, "on_each_pair's_order": {"agree": 14, "disagree": 4, "too_close_to_tell": 3}, "mean_difference": 0.0357, "mean_absolute_difference_as_percent_of_the_mean_size": 7.9, "mean_absolute_difference_in_changes_between_members_as_percent_of_their_mean_size": 242.9}}}, {"quantity": "the polar phase's d33 with its plane clamped, in pm/V", "methods_and_checks": ["DFT, for one domain at 0 K, from structures that the learned potential PET-MAD proposed. Each functional has its own relaxations. Signs are for an axis along the polarisation, as counted from the fluorite structure. This quantity wasn't checked against measurements in HfO2 or ZrO2."], "members": [{"member": "n = 0 (Hf32O64)", "r²SCAN+rVV10": -3.42, "r²SCAN": -3.1, "PBEsol": -3.42, "LDA": -3.64, "HSE06": -3.11}, {"member": "n = 1 (Hf31CeO64)", "r²SCAN+rVV10": -3.64, "r²SCAN": -3.27, "PBEsol": -3.61, "LDA": -3.85, "HSE06": -3.25}, {"member": "n = 2 (Hf30Ce2O64)", "r²SCAN+rVV10": -3.79, "r²SCAN": -3.41, "PBEsol": -3.74, "LDA": -4.0, "HSE06": -3.36}, {"member": "n = 3 (Hf29Ce3O64)", "r²SCAN+rVV10": -4.0, "r²SCAN": -3.58, "PBEsol": -3.9, "LDA": -4.12, "HSE06": -3.51}, {"member": "n = 4 (Hf28Ce4O64)", "r²SCAN+rVV10": -4.07, "r²SCAN": -3.66, "PBEsol": -3.93, "LDA": -4.12, "HSE06": -3.59}, {"member": "n = 6 (Hf26Ce6O64)", "r²SCAN+rVV10": -4.03, "r²SCAN": -3.5, "PBEsol": -3.51, "LDA": -3.56, "HSE06": -3.3}, {"member": "n = 8 (Hf24Ce8O64)", "r²SCAN+rVV10": -3.85, "r²SCAN": -3.26, "PBEsol": -2.9, "LDA": -2.69, "HSE06": -2.92}, {"member": "n = 12 (Hf20Ce12O64)", "note": "In every method the polar cell lies 35 to 39% of the way from the pure phase to the tetragonal phase, so its piezoelectric constants can be far from an undistorted one's. The polar phase's ions don't respond linearly to fields of ±1 MV/cm in r²SCAN+rVV10, so its linear values may hold only for much smaller ones.", "r²SCAN+rVV10": 2.47, "r²SCAN": -0.25, "HSE06": 0.3}], "agreement": {"margin": 0.05, "all methods": {"on_each_member's_sign": {"agree": 7, "disagree": 1}, "on_each_pair's_order": {"agree": 19, "disagree": 6, "too_close_to_tell": 3}}, "r²SCAN against r²SCAN+rVV10": {"on_each_member's_sign": {"agree": 7, "disagree": 1}, "on_each_pair's_order": {"agree": 24, "disagree": 1, "too_close_to_tell": 3}, "mean_difference": 0.0375, "mean_absolute_difference_as_percent_of_the_mean_size": 19.6, "mean_absolute_difference_in_changes_between_members_as_percent_of_their_mean_size": 48.8}, "HSE06 against r²SCAN+rVV10": {"on_each_member's_sign": {"agree": 8, "disagree": 0}, "on_each_pair's_order": {"agree": 21, "disagree": 4, "too_close_to_tell": 3}, "mean_difference": 0.199, "mean_absolute_difference_as_percent_of_the_mean_size": 20.3, "mean_absolute_difference_in_changes_between_members_as_percent_of_their_mean_size": 48.3}, "PBEsol against r²SCAN+rVV10": {"on_each_member's_sign": {"agree": 7, "disagree": 0}, "on_each_pair's_order": {"agree": 13, "disagree": 5, "too_close_to_tell": 3}, "mean_difference": 0.256, "mean_absolute_difference_as_percent_of_the_mean_size": 6.7, "mean_absolute_difference_in_changes_between_members_as_percent_of_their_mean_size": 133.3}, "LDA against r²SCAN+rVV10": {"on_each_member's_sign": {"agree": 7, "disagree": 0}, "on_each_pair's_order": {"agree": 12, "disagree": 6, "too_close_to_tell": 3}, "mean_difference": 0.117, "mean_absolute_difference_as_percent_of_the_mean_size": 9.1, "mean_absolute_difference_in_changes_between_members_as_percent_of_their_mean_size": 192.5}}}, {"quantity": "the tetragonal phase's mean static permittivity", "methods_and_checks": ["DFT, for one domain at 0 K, from structures that the learned potential PET-MAD proposed. Each functional has its own relaxations. Against measurements, the static permittivity of stress-free cells in r²SCAN+rVV10 had errors of −31 to +145% (8 values) in HfO2 and its alloys and −11 to +27% (6 values) in ZrO2 and its alloys."], "members": [{"member": "n = 0 (Hf32O64)", "r²SCAN+rVV10": 79.6, "r²SCAN": 122.1, "PBEsol": 85.4, "LDA": 56.2, "HSE06": 81.3}, {"member": "n = 1 (Hf31CeO64)", "r²SCAN+rVV10": 77.7, "r²SCAN": 120.9, "PBEsol": 81.5, "LDA": 54.0, "HSE06": 80.7}, {"member": "n = 2 (Hf30Ce2O64)", "r²SCAN+rVV10": 73.6, "r²SCAN": 118.7, "PBEsol": 76.2, "LDA": 50.7, "HSE06": 79.0}, {"member": "n = 3 (Hf29Ce3O64)", "r²SCAN+rVV10": 63.7, "r²SCAN": 92.9, "PBEsol": 64.7, "LDA": 46.1, "HSE06": 70.2}, {"member": "n = 4 (Hf28Ce4O64)", "note": "In every method the tetragonal cell has distorted with the cell's own period, and only 21 to 25% of the Hf and Zr that could have eight bonds keep them. That can halve its permittivity.", "r²SCAN+rVV10": 26.3, "r²SCAN": 27.4, "PBEsol": 28.5, "LDA": 26.8, "HSE06": 26.9}, {"member": "n = 6 (Hf26Ce6O64)", "note": "In every method the tetragonal cell has distorted with the cell's own period, and only 23 to 27% of the Hf and Zr that could have eight bonds keep them. That can halve its permittivity.", "r²SCAN+rVV10": 28.9, "r²SCAN": 29.6, "PBEsol": 30.6, "LDA": 29.3, "HSE06": 28.9}, {"member": "n = 8 (Hf24Ce8O64)", "note": "In r²SCAN+rVV10, r²SCAN, PBEsol and HSE06 the tetragonal cell has distorted with the cell's own period, and only 33 to 62% of the Hf and Zr that could have eight bonds keep them. That can halve its permittivity. The other methods are in a less distorted form. In r²SCAN+rVV10 the tetragonal cell would deform if it were wholly free, so its permittivity is only that of a held cell. The other methods weren't tested for that. The tetragonal phase's ions don't respond linearly to fields of ±1 MV/cm in r²SCAN+rVV10, so its linear values may hold only for much smaller ones.", "PBEsol": 66.2, "LDA": 48.4, "HSE06": 44.5}, {"member": "n = 12 (Hf20Ce12O64)", "note": "In every method the tetragonal cell has distorted with the cell's own period, and only 25 to 35% of the Hf and Zr that could have eight bonds keep them. That can halve its permittivity.", "r²SCAN+rVV10": 30.3, "r²SCAN": 31.2, "PBEsol": 32.2, "LDA": 33.7, "HSE06": 30.7}]}, {"quantity": "the monoclinic phase's mean static permittivity", "methods_and_checks": ["DFT, for one domain at 0 K, from structures that the learned potential PET-MAD proposed. Each functional has its own relaxations. Against measurements, the static permittivity of stress-free cells in r²SCAN+rVV10 had errors of −31 to +145% (8 values) in HfO2 and its alloys and −11 to +27% (6 values) in ZrO2 and its alloys."], "members": [{"member": "n = 0 (Hf32O64)", "r²SCAN+rVV10": 17.3, "r²SCAN": 17.6, "PBEsol": 18.2, "LDA": 17.5, "HSE06": 17.0}, {"member": "n = 1 (Hf31CeO64)", "r²SCAN+rVV10": 17.8, "r²SCAN": 18.1, "PBEsol": 18.7, "LDA": 17.9, "HSE06": 17.4}, {"member": "n = 2 (Hf30Ce2O64)", "r²SCAN+rVV10": 18.2, "r²SCAN": 18.6, "PBEsol": 19.2, "LDA": 18.3, "HSE06": 17.8}, {"member": "n = 3 (Hf29Ce3O64)", "r²SCAN+rVV10": 18.7, "r²SCAN": 19.1, "PBEsol": 19.6, "LDA": 18.8, "HSE06": 18.3}, {"member": "n = 4 (Hf28Ce4O64)", "r²SCAN+rVV10": 19.1, "r²SCAN": 19.6, "PBEsol": 20.1, "LDA": 19.2, "HSE06": 18.7}, {"member": "n = 6 (Hf26Ce6O64)", "note": "No value in r²SCAN+rVV10. It distorted past our own limits for counting it as that phase."}, {"member": "n = 8 (Hf24Ce8O64)", "note": "No value in r²SCAN+rVV10. It distorted past our own limits for counting it as that phase."}, {"member": "n = 12 (Hf20Ce12O64)", "note": "No value in r²SCAN+rVV10. It relaxed to a structure nearer to the tetragonal phase."}], "agreement": {"margin": 0.2, "all methods": {"on_each_member's_sign": {"agree": 5, "disagree": 0}, "on_each_pair's_order": {"agree": 10, "disagree": 0}}, "r²SCAN against r²SCAN+rVV10": {"on_each_member's_sign": {"agree": 5, "disagree": 0}, "on_each_pair's_order": {"agree": 10, "disagree": 0}, "mean_difference": 0.38, "mean_absolute_difference_as_percent_of_the_mean_size": 2.1, "mean_absolute_difference_in_changes_between_members_as_percent_of_their_mean_size": 11.1}, "PBEsol against r²SCAN+rVV10": {"on_each_member's_sign": {"agree": 5, "disagree": 0}, "on_each_pair's_order": {"agree": 10, "disagree": 0}, "mean_difference": 0.94, "mean_absolute_difference_as_percent_of_the_mean_size": 5.2, "mean_absolute_difference_in_changes_between_members_as_percent_of_their_mean_size": 6.7}, "LDA against r²SCAN+rVV10": {"on_each_member's_sign": {"agree": 5, "disagree": 0}, "on_each_pair's_order": {"agree": 10, "disagree": 0}, "mean_difference": 0.12, "mean_absolute_difference_as_percent_of_the_mean_size": 0.7, "mean_absolute_difference_in_changes_between_members_as_percent_of_their_mean_size": 4.4}, "HSE06 against r²SCAN+rVV10": {"on_each_member's_sign": {"agree": 5, "disagree": 0}, "on_each_pair's_order": {"agree": 10, "disagree": 0}, "mean_difference": -0.38, "mean_absolute_difference_as_percent_of_the_mean_size": 2.1, "mean_absolute_difference_in_changes_between_members_as_percent_of_their_mean_size": 4.4}}}]}